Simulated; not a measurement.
{"formula": "SnGeS3", "space_group": "P2_1/c", "property": "relaxed structure and ground state", "method": {"name": "AM05", "program": "VASP 6.6.1", "in_general": "The crystal is relaxed with density functional theory in VASP, a plane-wave PAW code, using AM05, a GGA functional, with spin. DFT starts from a learned potential's guess (PET-MAD or PET-OMat) where that lies near the starting structure, and from the starting structure too where the guess goes far. A few collinear magnetic orders are tried wherever a moment survives, and the relaxation keeps the starting symmetry unless such an order lowers it. All this is at 0 K, for perfectly ordered crystals, without zero-point energy, spin–orbit coupling, a Hubbard U or long-range dispersion forces. VASP gives the energies, forces and stresses, and our own optimiser moves the atoms and the cell, with the stress corrected for the finite cutoff."}, "structure": {"cell": {"a": 7.962, "b": 10.47, "c": 6.822, "beta": 104.9}, "sites": [["Sn", "4e", 0.115, 0.0705, 0.2778], ["Ge", "4e", 0.2912, 0.7192, 0.4842], ["S", "4e", 0.052, 0.665, 0.9055], ["S", "4e", 0.2012, 0.5189, 0.4234], ["S", "4e", 0.5265, 0.2314, 0.7057]], "relaxed_in": "AM05", "starting_structure": "a measured one from the Crystallography Open Database", "before_relaxation": {"space_group": "P2_1/c", "cell": {"a": 7.27, "b": 10.197, "c": 6.846, "beta": 105.34}, "sites": [["Sn", "4e", 0.1247, 0.0815, 0.2738], ["Ge", "4e", 0.3189, 0.7084, 0.4967], ["S", "4e", 0.0519, 0.6783, 0.9191], ["S", "4e", 0.2241, 0.5054, 0.4132], ["S", "4e", 0.4874, 0.2158, 0.6856]]}}, "values": {"volume_Å3_per_atom": 27.48, "density_g_per_cm3": 3.48, "band_gap_eV": 1.57, "least_direct_gap_eV": 1.67, "magnetic_order": "none"}, "measured": ["Measured at an unlisted temperature: a = 7.270 Å, b = 10.197 Å, c = 6.846 Å and β = 105.34° (Sejkora et al., European Journal of Mineralogy, 2001; COD 9005509). The relaxed volume is 12.3% larger. In the measured cell, the relaxed fractional coordinates put the farthest atom 0.32 Å from its measured place."], "notes_on_the_results": {"notes": ["Relaxed SnGeS₃: space group P2_1/c, 20 atoms in the primitive cell, 27.48 Å³ per atom, 3.48 g/cm³", "Neighbours: Sn has 5 S at 2.60 to 3.18 Å. Ge has 4 S (1 at 2.20, 1 at 2.22 and 2 at 2.24 Å) [GeS₄ tetrahedron, angles 100 to 121°]. S1 has 1 Ge at 2.20 Å and 3 Sn (1 at 2.70, 1 at 2.98 and 1 at 3.18 Å). S2 has 1 Ge at 2.22 Å and 2 Sn at 2.60 and 2.84 Å. S3 has 2 Ge at 2.24 Å (102° apart). The shortest Ge–Ge distance is 3.47 Å and Sn–Ge 3.62 Å.", "The strongest bonds, judged by their lengths, form layers, and the shortest contact between those is Sn–S at 4.01 Å.", "DFT ends in this structure both from the starting structure and from a learned potential's guess.", "Elemental S couldn't be calculated in AM05, so there is no formation energy.", "Magnetism: no moments survive from a start with parallel spins.", "Band gap (AM05): 1.57 eV, indirect, from the zone-boundary point k = (0.5, 0, 0) to a point near k = (0.2, 0, −0.15). The least direct gap is 1.67 eV, at the zone-boundary point k = (0.5, 0, 0). Here k is in the reciprocal axes of the conventional cell."]}, "run_times": {"this_calculation": ["VASP, AM05 single point, 2 runs (20 atoms, 12 k-points, spin-polarised, light settings): 91 s to 1.8 min each on 32 vCPUs (AMD EPYC).", "The learned potential PET-OMat, finite-difference Hessian to precondition DFT's relaxation, 4 runs (20 atoms): 11 to 14 s each on 4 vCPUs (AMD EPYC), summing to 48 s.", "VASP, AM05 relaxation, 4 runs (20 atoms): from 2.5 min (6 k-points, 3 steps) to 8.4 min (12 k-points, 9 steps) on 32 vCPUs (AMD EPYC), summing to 24 min.", "VASP, AM05 single point with band energies (20 atoms, 20 k-points, bands at 99 k-points): 7.0 min on 32 vCPUs (AMD EPYC).", "Together these used 18 vCPU-hours."]}}